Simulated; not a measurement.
{"formula": "NbMn4Al", "space_group": "F-43m", "property": "magnetic ground state among collinear orders", "method": {"name": "r²SCAN", "program": "dft", "known_error": "On metals of V to Ni other than oxides and halides in our tests, it told rightly whether a magnet has a net moment or is an antiferromagnet in 82 of 96, made strong magnets' net moments 14% too large on average, and gave moments to 13 of 22 that have no magnetic order. Its competing phases and elements may have used any of our builds. Put on one zero, their energies agreed within 0.13 meV per atom in nine of ten, but about one magnetic run in fifty ended in another state."}, "notes": ["The moments are spins alone, and a site's is that within a sphere whose radius is about 0.4 of its atom's shortest bond.", "Plain r²SCAN's moments in the antiferromagnetic metals that we tested were about right where the measured ones are large, but 1 to 2 μB too high where those are about 2 μB or less. Plain r²SCAN also gives moments, small or large, to many metals that have no magnetic order."], "caution": "Some of these results are doubtful; see the notes after them.", "values": {"magnetic_order": "antiferromagnetic", "kind_of_order_is_decided_in_this_method": true, "net_moment_μB_per_formula_unit": 0.0, "site_moments_μB": {"Mn": [2.33, -2.33], "Al": [0.03, -0.03]}, "list_of_orders": [{"order": "the ground state's order (spins opposed in 2/3 of the Mn–Mn pairs at 2.40 Å, none at 2.45 Å and 2/3 at 4.20 Å)", "energy_meV_per_magnetic_atom": -164}, {"order": "spins opposed in 2/3 of the Mn–Mn pairs at 2.40 Å, 2/3 at 2.45 Å and 2/3 at 4.20 Å", "energy_meV_per_magnetic_atom": -113}, {"order": "spins opposed in 2/3 of the Mn–Mn pairs at 2.40 Å, 2/3 at 2.45 Å and 1/3 at 4.20 Å", "energy_meV_per_magnetic_atom": -97}, {"order": "Mn opposed to Nb (spins opposed in none of the Mn–Mn pairs at 2.40 Å, none at 2.45 Å, all of the Mn–Nb pairs at 2.85 Å and none of the Mn–Mn pairs at 4.20 Å) (0.7 μB on Nb and 1.4 μB on Mn)", "energy_meV_per_magnetic_atom": 0}]}, "structure": {"cell": {"a": 6.858}, "sites": [["Nb", "4a", 0, 0, 0], ["Mn", "16e", 0.6236, 0.6236, 0.6236], ["Al", "4c", 0.25, 0.25, 0.25]], "relaxed_in": "r²SCAN", "starting_structure": "a calculated one from the Alexandria database"}, "ground_state": {"method": "r²SCAN", "program": "dft", "energy_above_hull_meV_per_atom": 86}, "notes_on_the_results": {"notes": ["By their coarse meshes of k-points, the list's energies can be several meV off.", "Spins are opposed in 2/3 of the Mn–Mn pairs at 2.40 Å and in none at 2.45 Å. The spins form (100) layers 1.7 Å apart, two up and two down.", "This is the lowest state found from 22 collinear starts. The list's distances and energies, per Mn, are from rougher runs with fewer k-points, on one structure close to the final one. With the two compared states relaxed and with the full k-points, this state lies 135 meV per Mn below the state that parallel spins led to. Some spins of a parallel start turned over by themselves, so there is no relaxed parallel state to compare with. The list leaves out further states, from −80 up.", "In its magnetic order, a distortion strains the crystal by up to 0.6% and shifts atoms by up to 0.04 Å, which is averaged out in the structure that is given."]}}